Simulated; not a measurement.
{"subject": "A step of wet etching: the Si–N bond of Si(NH₂)₃–NH₂, attacked in water by water, helped by F⁻, with 3 further water molecules", "context": "The cluster is a free molecule that stands for one site of silicon nitride, with no lattice to hold it. The etchant is met in ammonium fluoride. Clusters and etchants are crossed systematically, so this needn't be a workable etch, and one step's rate isn't a film's etch rate.", "cluster_smiles": "N[Si:1](N)(N)[NH2:2]", "etchant_smiles": "[OH2:3].[F-]", "numbered_atoms": "1 is the centre, 2 leaves it, and 3 or an atom like it attacks. Protons on N, O, S and halogens are free to move, so the names are of the starting forms.", "total_charge": -1, "method": {"search": "A learned potential (OrbMol-v2), with a correction for the solvent that we fitted to DFT, searched at random for the complexes, intermediates and saddles, with protons passing directly or by way of the other molecules. It kept only paths on which the named etchant breaks the named bond, though a water may bind the centre too, and which leave the cluster's other bonds whole. So an attack by another of the molecules, on another bond or on a capping group may be faster. Most of that search ran on a quicker network that we taught to copy the potential, which then refined the lowest. All structures are closed shells, so no path by way of radicals, or of the solid's own electrons and holes, was searched.", "structures_and_vibrations": "B3LYP-D4 in PySCF, in a C-PCM continuum of water with SMD's radii (but at least 2 Å for metals), then converged the lowest candidates, followed each saddle downhill to both its ends by relaxations in short steps, and gave the vibrations, by differences of its forces. Its basis is def2-SVP on H to F, and def2-TZVP on heavier atoms without the main groups' f functions, with diffuse functions on N, chalcogens and halogens. Every structure, vibration and energy here is from DFT or beyond. ", "energies": "Final energies are single points by PySCF, in the def2-TZVPD basis with density fitting, in SMD's continuum of water at 25 °C, with SMD18's radii for Br and I and at least 2 Å for each metal. Elements past Kr have def2's scalar-relativistic core potentials, and there is no other relativity, no spin–orbit coupling and no counterpoise correction. The second continuum is C-PCM, with 1.2 times the van der Waals radii (1.32 Å for H, and at least 2.4 Å for metals) and no surface tensions. The values in a vacuum are on the same structures. There most ions with two or more negative charges don't bind their last electrons, which only the basis holds in. CCSD(T) is a composite estimate of its basis limit in a vacuum, with ωB97M-V's solvation energy added: Hartree–Fock in quadruple zeta, MP2's correlation extrapolated from triple and quadruple zeta (both by PySCF), and Psi4's DLPNO-CCSD(T) less its local MP2 in triple zeta, with its normal cut-offs, but for a tight one on pairs and looser ones on triples. The bases are jun-cc-pV(n+d)Z for H, B to F and Al to Cl, cc-pwCVnZ for the d block, and aug-cc-pwCVnZ less its highest diffuse shell for the heavier p block, with core potentials from Cu on. The d block's outer cores and the heavier p block's d shells are correlated, and other cores are frozen. On 14 small reactions of ours, the local approximation was 0.014 eV (0.6% of their mean size) from canonical CCSD(T) on average, and at most 0.04 eV (3%), and bound every complex a little too weakly.", "charges_and_bond_orders": "Charges, Wiberg's bond orders (both in intrinsic atomic orbitals) and frontier levels are ωB97M-V's in SMD. Atoms are numbered by their lines in that point's own structure, and angles are in degrees.", "free_energies": "A free energy adds to each method's energy the zero-point and thermal terms of a rigid rotor and harmonic oscillator, with Grimme's free-rotor entropy for soft modes, at 1 mol/L. Each state is the lowest arrangement that was found for it, with no symmetry number or entropy of conformers, so values are for one bond. Changes of conformer and of hydrogen bonds, the moves of protons away from an intermediate's centre or within the reactants' and products' complexes, and a metal's uptake of water are all taken to be fast.", "barriers_and_rates": "The barrier is the largest rise in free energy along the path, from the separate reactants, their complex, or any intermediate that is reached before that rise's top. B3LYP-D4, with estimated thermal terms, judges which minima off the path are so reached. But where such a minimum seemed deep enough to raise the barrier, and its way in lay within about 30 kJ/mol of that top, ωB97M-V at 25 °C settles it for all methods. Every method's barrier is along the path that is lowest by ωB97M-V, which needn't be its own lowest. Rates are Eyring's, with no tunnelling or recrossing. The continuum is that of pure water at 25 °C at every temperature, which is a rough stand-in for a hot or concentrated bath, and its own entropy is counted in the energy. Bringing molecules together costs a gas's entropy here, so a barrier from the separate reactants probably grows too fast with temperature, by roughly 15 kJ/mol in 100 K, and these rates give no reliable activation energy."}, "known_errors": "These calculations missed their check against measurements, in every method. On 31 measured rates of molecules in water, ωB97M-V's barriers are 13 kJ/mol (17%) off on average, which is over a hundredfold in rate. It orders 49 of 53 clearly different pairs of molecules' rates rightly, but its differences are about as far off as the measured ones are large. Against 19 etch rates of Si, Ge and their compounds, each taken as one site's barrier, it's 27 kJ/mol (30%) off, and orders only 16 of 21 clear pairs rightly, so it doesn't predict selectivities. Its 22 activation energies are 30 kJ/mol (51%) too low on average. No molecule tested an oxidation, fluoride's attack on Si, or any bond of Si or Ge but Si–O, and nothing tested HfO₂, ZrO₂, a low-k film or any III–V compound but AlN. For Si–N bonds, ωB97M-V's barriers are 38 kJ/mol (40%) too low on average against six etch rates of silicon nitride, and they wrongly make it faster than silica in dilute HF. Water's own path also runs in such a bath, so a barrier above water's doesn't mean that this etchant slows the step. In our own tests, three new searches in place of the one, with an earlier and less thorough way of following them up, moved 102 barriers by 4 kJ/mol (6%) on average, 13 of them by over 10, and by at most 26. Converging and vibrating the structures again in a triple-zeta basis on every atom moved 21 smaller cases' barriers by 1.2 kJ/mol (1.4%) on average, and by at most 4. The forces leave out the grid's response. Adding it, on a finer grid, moved 34 structures' free energies by 0.3 kJ/mol on average (0.4% of a typical barrier), and by at most 3.", "separate_reactants": {"about": "The zero of every level is the cluster alone at 1 mol/L, and the etchant together with its waters at 1 mol/L, each in the continuum. The etchant's waters are arranged as in a further search, for forms with fewer hydrogen bonds, whose softer vibrations lower the free energy. ", "cluster": {"centre": "Si2", "centre's_charge": 1.73, "centre's_neighbours": [{"atoms": "Si2–N5", "group": "NH₂, which leaves", "length_ang": 1.724, "bond_order": 0.8, "charge": -1.06, "hydrogen_bonds_accepted": 0}, {"atoms": "Si2–N1", "group": "NH₂", "length_ang": 1.724, "bond_order": 0.8, "charge": -1.06, "hydrogen_bonds_accepted": 0, "angle_from_the_leaving_atom": 103}, {"atoms": "Si2–N3", "group": "NH₂", "length_ang": 1.724, "bond_order": 0.8, "charge": -1.06, "hydrogen_bonds_accepted": 0, "angle_from_the_leaving_atom": 103}, {"atoms": "Si2–N4", "group": "NH₂", "length_ang": 1.724, "bond_order": 0.8, "charge": -1.06, "hydrogen_bonds_accepted": 0, "angle_from_the_leaving_atom": 123}], "highest_filled_eV": -9.204, "lowest_empty_eV": 0.841}, "etchant_with_its_waters": {"molecules": "F⁻ + 4 H₂O", "highest_filled_eV": -11.175, "imaginary_modes_counted_as_real_per_cm": ["52i", "10i"]}}, "mechanism": "associative: the centre takes a new group, and the bond breaks afterwards", "lowest_path_found": [{"point": "the reactants' complex", "molecules": "SiH₈N₄ + F⁻ + 4 H₂O", "free_energy_at_25_C_kJ_per_mol": {"ωB97M-V": 39.8, "PBE0-D3(BJ)": 31.3, "r²SCAN-D4": 29.2, "LC-ωPBE-D3(BJ)": 40.9, "CCSD(T)": 43.6, "ωB97M-V in C-PCM": 46.0}, "energy_without_thermal_terms_by_ωB97M-V_kJ_per_mol": -44.8, "centre": "Si2", "centre's_charge": 1.75, "centre's_neighbours": [{"atoms": "Si2–N5", "group": "NH₂, which leaves", "length_ang": 1.732, "bond_order": 0.77, "charge": -1.02, "hydrogen_bonds_accepted": 1}, {"atoms": "Si2–N1", "group": "NH₂", "length_ang": 1.73, "bond_order": 0.78, "charge": -1.03, "hydrogen_bonds_accepted": 1, "angle_from_the_leaving_atom": 117}, {"atoms": "Si2–N3", "group": "NH₂", "length_ang": 1.716, "bond_order": 0.83, "charge": -1.05, "hydrogen_bonds_accepted": 0, "angle_from_the_leaving_atom": 104}, {"atoms": "Si2–N4", "group": "NH₂", "length_ang": 1.736, "bond_order": 0.76, "charge": -1.02, "hydrogen_bonds_accepted": 1, "angle_from_the_leaving_atom": 103}]}, {"point": "saddle 1", "what": "Between the two ends of its descents, Si2–O10 forms.", "unstable_mode_per_cm": "115i", "that_mode_mostly_changes": ["Si2–O10"], "free_energy_at_25_C_kJ_per_mol": {"ωB97M-V": 110.5, "PBE0-D3(BJ)": 104.3, "r²SCAN-D4": 96.0, "LC-ωPBE-D3(BJ)": 111.0, "CCSD(T)": 120.9, "ωB97M-V in C-PCM": 115.1}, "energy_without_thermal_terms_by_ωB97M-V_kJ_per_mol": 25.1, "centre": "Si2", "centre's_charge": 1.75, "centre's_neighbours": [{"atoms": "Si2–N5", "group": "NH₃, which leaves", "length_ang": 1.841, "bond_order": 0.55, "charge": -0.8, "hydrogen_bonds_accepted": 0}, {"atoms": "Si2–N1", "group": "NH₂", "length_ang": 1.74, "bond_order": 0.77, "charge": -1.02, "hydrogen_bonds_accepted": 1, "angle_from_the_leaving_atom": 98}, {"atoms": "Si2–N3", "group": "NH₂", "length_ang": 1.703, "bond_order": 0.85, "charge": -1.04, "hydrogen_bonds_accepted": 0, "angle_from_the_leaving_atom": 115}, {"atoms": "Si2–N4", "group": "NH₂", "length_ang": 1.704, "bond_order": 0.85, "charge": -1.04, "hydrogen_bonds_accepted": 0, "angle_from_the_leaving_atom": 107}, {"atoms": "Si2–O10", "group": "OH", "length_ang": 2.698, "bond_order": 0.12, "charge": -0.96, "hydrogen_bonds_accepted": 2, "angle_from_the_leaving_atom": 73}]}, {"point": "intermediate 1", "what": "an adduct", "molecules": "SiH₁₀N₄O + F⁻ + 3 H₂O", "free_energy_at_25_C_kJ_per_mol": {"ωB97M-V": 28.2, "PBE0-D3(BJ)": 24.1, "r²SCAN-D4": 17.2, "LC-ωPBE-D3(BJ)": 28.5, "CCSD(T)": 32.3, "ωB97M-V in C-PCM": 35.3}, "energy_without_thermal_terms_by_ωB97M-V_kJ_per_mol": -66.2, "note": "It's the same molecule as intermediate 2, but for its conformer and any protons away from the centre, with a like group named as the one that leaves. So no saddle need be crossed between them.", "centre": "Si2", "centre's_charge": 1.72, "centre's_neighbours": [{"atoms": "Si2–N5", "group": "NH₃, which leaves", "length_ang": 2.077, "bond_order": 0.37, "charge": -0.78, "hydrogen_bonds_accepted": 0}, {"atoms": "Si2–N1", "group": "NH₂", "length_ang": 1.767, "bond_order": 0.7, "charge": -1.0, "hydrogen_bonds_accepted": 1, "angle_from_the_leaving_atom": 85}, {"atoms": "Si2–N3", "group": "NH₂", "length_ang": 1.766, "bond_order": 0.72, "charge": -1.01, "hydrogen_bonds_accepted": 1, "angle_from_the_leaving_atom": 86}, {"atoms": "Si2–N4", "group": "NH₂", "length_ang": 1.734, "bond_order": 0.79, "charge": -1.05, "hydrogen_bonds_accepted": 0, "angle_from_the_leaving_atom": 86}, {"atoms": "Si2–O6", "group": "OH", "length_ang": 1.749, "bond_order": 0.59, "charge": -0.96, "hydrogen_bonds_accepted": 0, "angle_from_the_leaving_atom": 177}], "imaginary_modes_counted_as_real_per_cm": ["56i"]}, {"point": "saddle 2", "what": "Between the two ends of its descents, Si2–N5 breaks.", "unstable_mode_per_cm": "90i", "that_mode_mostly_changes": ["Si2–N5"], "free_energy_at_25_C_kJ_per_mol": {"ωB97M-V": 40.3, "PBE0-D3(BJ)": 38.1, "r²SCAN-D4": 30.9, "LC-ωPBE-D3(BJ)": 46.6, "CCSD(T)": 48.5, "ωB97M-V in C-PCM": 41.1}, "energy_without_thermal_terms_by_ωB97M-V_kJ_per_mol": -49.3, "centre": "Si2", "centre's_charge": 1.78, "centre's_neighbours": [{"atoms": "Si2–N5", "group": "NH₃, which leaves", "length_ang": 2.735, "bond_order": 0.13, "charge": -0.86, "hydrogen_bonds_accepted": 0}, {"atoms": "Si2–N1", "group": "NH₂", "length_ang": 1.742, "bond_order": 0.74, "charge": -1.01, "hydrogen_bonds_accepted": 1, "angle_from_the_leaving_atom": 79}, {"atoms": "Si2–N3", "group": "NH₂", "length_ang": 1.721, "bond_order": 0.8, "charge": -1.05, "hydrogen_bonds_accepted": 0, "angle_from_the_leaving_atom": 80}, {"atoms": "Si2–N4", "group": "NH₂", "length_ang": 1.746, "bond_order": 0.74, "charge": -1.02, "hydrogen_bonds_accepted": 1, "angle_from_the_leaving_atom": 77}, {"atoms": "Si2–O8", "group": "OH", "length_ang": 1.684, "bond_order": 0.69, "charge": -0.94, "hydrogen_bonds_accepted": 0, "angle_from_the_leaving_atom": 179}]}, {"point": "the products' complex", "molecules": "SiH₇N₃O + NH₃ + F⁻ + 3 H₂O", "free_energy_at_25_C_kJ_per_mol": {"ωB97M-V": -7.0, "PBE0-D3(BJ)": -13.9, "r²SCAN-D4": -18.1, "LC-ωPBE-D3(BJ)": -5.5, "CCSD(T)": -2.4, "ωB97M-V in C-PCM": -4.0}, "energy_without_thermal_terms_by_ωB97M-V_kJ_per_mol": -83.9, "centre": "Si2", "centre's_charge": 1.79, "centre's_neighbours": [{"atoms": "Si2–N5", "group": "NH₃, which leaves", "length_ang": 3.908, "bond_order": 0, "charge": -0.84, "hydrogen_bonds_accepted": 1}, {"atoms": "Si2–N1", "group": "NH₂", "length_ang": 1.732, "bond_order": 0.76, "charge": -1.03, "hydrogen_bonds_accepted": 1}, {"atoms": "Si2–N3", "group": "NH₂", "length_ang": 1.713, "bond_order": 0.82, "charge": -1.06, "hydrogen_bonds_accepted": 0}, {"atoms": "Si2–N4", "group": "NH₂", "length_ang": 1.731, "bond_order": 0.76, "charge": -1.03, "hydrogen_bonds_accepted": 1}, {"atoms": "Si2–O8", "group": "OH", "length_ang": 1.644, "bond_order": 0.76, "charge": -0.95, "hydrogen_bonds_accepted": 1}]}], "barrier": {"at_25_C_kJ_per_mol": {"ωB97M-V": 110.5, "PBE0-D3(BJ)": 104.3, "r²SCAN-D4": 96.0, "LC-ωPBE-D3(BJ)": 111.0, "CCSD(T)": 120.9, "ωB97M-V in C-PCM": 115.1}, "range_over_the_methods_kJ_per_mol": 24.9, "that_range_as_percent_of_ωB97M-V's_barrier": 23, "by_ωB97M-V_it_runs": "from the separate reactants to saddle 1", "its_parts_by_ωB97M-V_kJ_per_mol": {"energy_in_a_vacuum": 55.6, "the_continuum": -30.5, "zero_point_energy": 17.3, "thermal_enthalpy": -9.8, "minus_T_times_entropy": 77.9}, "the_same_rise_by_the_structures'_B3LYP-D4_kJ_per_mol": 105.5}, "rates": [{"celsius": 25, "barrier_by_ωB97M-V_kJ_per_mol": 110.5, "log10_of_the_rate_per_second_with_1_mol_per_L_of_etchant": {"ωB97M-V": -6.6, "PBE0-D3(BJ)": -5.5, "r²SCAN-D4": -4.0, "LC-ωPBE-D3(BJ)": -6.6, "CCSD(T)": -8.4, "ωB97M-V in C-PCM": -7.4}, "log10_of_the_dilute_rate_constant_from_the_separate_reactants_by_ωB97M-V_L_per_mol_s": -6.6}, {"celsius": 80, "barrier_by_ωB97M-V_kJ_per_mol": 124.0, "log10_of_the_rate_per_second_with_1_mol_per_L_of_etchant": {"ωB97M-V": -5.5, "PBE0-D3(BJ)": -4.6, "r²SCAN-D4": -3.3, "LC-ωPBE-D3(BJ)": -5.5, "CCSD(T)": -7.0, "ωB97M-V in C-PCM": -6.2}}], "another_path": {"mechanism": "associative: the centre takes a new group, and the bond breaks afterwards", "points": ["the reactants' complex", {"point": "saddle 3", "what": "Between the two ends of its descents, Si2–O10 forms.", "unstable_mode_per_cm": "108i", "that_mode_mostly_changes": ["Si2–O10"], "free_energy_at_25_C_kJ_per_mol": {"ωB97M-V": 117.8, "PBE0-D3(BJ)": 111.2, "r²SCAN-D4": 104.0, "LC-ωPBE-D3(BJ)": 117.3, "CCSD(T)": 128.5, "ωB97M-V in C-PCM": 119.9}, "energy_without_thermal_terms_by_ωB97M-V_kJ_per_mol": 35.8, "centre": "Si2", "centre's_charge": 1.75, "centre's_neighbours": [{"atoms": "Si2–N5", "group": "NH₂, which leaves", "length_ang": 1.699, "bond_order": 0.86, "charge": -1.04, "hydrogen_bonds_accepted": 0}, {"atoms": "Si2–N1", "group": "NH₂", "length_ang": 1.723, "bond_order": 0.8, "charge": -1.01, "hydrogen_bonds_accepted": 1, "angle_from_the_leaving_atom": 125}, {"atoms": "Si2–N3", "group": "NH₂", "length_ang": 1.725, "bond_order": 0.81, "charge": -1.06, "hydrogen_bonds_accepted": 0, "angle_from_the_leaving_atom": 103}, {"atoms": "Si2–N4", "group": "NH₃", "length_ang": 1.843, "bond_order": 0.54, "charge": -0.81, "hydrogen_bonds_accepted": 0, "angle_from_the_leaving_atom": 112}, {"atoms": "Si2–O10", "group": "OH", "length_ang": 2.632, "bond_order": 0.13, "charge": -0.95, "hydrogen_bonds_accepted": 2, "angle_from_the_leaving_atom": 78}], "other_imaginary_modes_counted_as_real_per_cm": ["22i"]}, {"point": "intermediate 2", "what": "an adduct", "molecules": "SiH₁₀N₄O + F⁻ + 3 H₂O", "free_energy_at_25_C_kJ_per_mol": {"ωB97M-V": 29.6, "PBE0-D3(BJ)": 26.6, "r²SCAN-D4": 19.9, "LC-ωPBE-D3(BJ)": 31.1, "CCSD(T)": 33.2, "ωB97M-V in C-PCM": 35.6}, "energy_without_thermal_terms_by_ωB97M-V_kJ_per_mol": -65.1, "note": "It's the same molecule as intermediate 1, but for its conformer and any protons away from the centre, with a like group named as the one that leaves. So no saddle need be crossed between them.", "centre": "Si2", "centre's_charge": 1.72, "centre's_neighbours": [{"atoms": "Si2–N5", "group": "NH₂, which leaves", "length_ang": 1.768, "bond_order": 0.71, "charge": -1.01, "hydrogen_bonds_accepted": 1}, {"atoms": "Si2–N1", "group": "NH₂", "length_ang": 1.762, "bond_order": 0.72, "charge": -1.01, "hydrogen_bonds_accepted": 1, "angle_from_the_leaving_atom": 117}, {"atoms": "Si2–N3", "group": "NH₂", "length_ang": 1.736, "bond_order": 0.79, "charge": -1.05, "hydrogen_bonds_accepted": 0, "angle_from_the_leaving_atom": 120}, {"atoms": "Si2–N4", "group": "NH₃", "length_ang": 2.082, "bond_order": 0.37, "charge": -0.78, "hydrogen_bonds_accepted": 0, "angle_from_the_leaving_atom": 86}, {"atoms": "Si2–O10", "group": "OH", "length_ang": 1.75, "bond_order": 0.59, "charge": -0.96, "hydrogen_bonds_accepted": 0, "angle_from_the_leaving_atom": 96}]}, "intermediate 1", "saddle 2", "the products' complex"], "barrier_at_25_C_kJ_per_mol": {"ωB97M-V": 117.8, "PBE0-D3(BJ)": 111.2, "r²SCAN-D4": 104.0, "LC-ωPBE-D3(BJ)": 117.3, "CCSD(T)": 128.5, "ωB97M-V in C-PCM": 119.9}}, "net_reaction": {"about": "That bond's reaction with the neutral reagent, between separate molecules in the continuum with no explicit water, each at 1 mol/L but for water, which is pure. Against eight measured equilibria, ωB97M-V's net reactions are 28 kJ/mol (109%) too favourable for the four in which HF replaces a borate's OH, and 6 (47%) off on average for the rest.", "smiles": "N[Si](N)(N)N + O >> N + N[Si](N)(N)O", "free_energy_at_25_C_kJ_per_mol": {"ωB97M-V": -51.2, "PBE0-D3(BJ)": -48.8, "r²SCAN-D4": -53.6, "LC-ωPBE-D3(BJ)": -48.7, "CCSD(T)": -50.5, "ωB97M-V in C-PCM": -54.9}, "energy_without_thermal_terms_by_ωB97M-V_kJ_per_mol": -41.9}, "other_saddles_or_held_points": {"about": "These are the structures' own B3LYP-D4 energies, with no thermal terms, above the reactants' complex. None is on the paths above.", "list": [{"between": ["intermediate 1", "an adduct"], "is_a_saddle": true, "energy_kJ_per_mol": 84.8, "changing_bonds_ang": ["O–H 1.36", "O–H 1.10"]}, {"between": ["the reactants' complex", "an adduct"], "is_a_saddle": true, "energy_kJ_per_mol": 93.0, "changing_bonds_ang": ["Si–O 1.97", "N–H 1.21", "O–H 1.32"]}]}, "starts_in_the_search": 8746, "series": ["Si–NH₂, with NH₂ or OH on the centre, in which what changes is the number of OH groups on the centre", "Si–NH₂, with NH₂ or F on the centre, in which what changes is the number of F groups on the centre", "Si–NH₂, with NH₂ or NHSiH₃ on the centre, in which what changes is the number of NHSiH₃ groups on the centre", "Si(NH₂)₃ bound to N, in which what changes is the group that leaves", "Si(NH₂)₃–NH₂ with each etchant"], "structures_ang": {"the separate cluster": ["N -1.198 -1.166 0.421", "Si 0.000 -0.001 -0.001", "N 0.064 1.573 0.702", "N -0.334 0.322 -1.661", "N 1.466 -0.730 0.536", "H -1.166 -1.616 1.333", "H -2.162 -1.032 0.125", "H -0.646 2.262 0.464", "H 0.356 1.682 1.670", "H -0.529 -0.448 -2.296", "H 0.169 1.063 -2.143", "H 2.333 -0.197 0.517", "H 1.647 -1.711 0.332"], "the reactants' complex": ["N 2.103 0.336 -1.304", "Si 0.590 -0.500 -1.246", "N 0.163 -0.905 -2.858", "N 0.841 -1.714 -0.030", "N -0.777 0.385 -0.657", "O 1.222 -0.322 2.474", "F -0.264 1.790 1.897", "O -2.541 0.675 2.622", "O 1.653 2.737 0.328", "O -2.757 -1.212 0.466", "H 2.890 -0.036 -0.774", "H 2.429 0.700 -2.198", "H 0.845 -1.357 -3.464", "H -0.776 -1.239 -3.067", "H 0.032 -2.285 0.217", "H 1.650 -2.325 -0.143", "H -1.199 1.031 -1.324", "H -0.637 0.883 0.232", "H 1.132 -0.835 1.635", "H 0.675 0.487 2.305", "H -2.687 0.001 1.926", "H -1.691 1.115 2.359", "H 1.824 1.958 -0.250", "H 0.931 2.429 0.932", "H -3.574 -1.121 -0.047", "H -2.075 -0.676 -0.034"], "saddle 1": ["N 0.192 -2.411 -0.478", "Si -0.093 -0.967 0.451", "N -1.753 -0.699 0.187", "N 0.554 -1.153 2.016", "N 1.038 0.166 -0.459", "O -0.451 -1.464 -3.186", "F -0.260 1.106 -2.567", "O 1.934 2.235 1.602", "O -1.411 2.684 -0.719", "O -0.477 1.499 1.476", "H 1.142 -2.784 -0.489", "H -0.453 -3.185 -0.316", "H -2.161 -1.018 -0.689", "H -2.150 0.187 0.485", "H 0.413 -0.435 2.720", "H 0.585 -2.087 2.420", "H 0.558 0.595 -1.305", "H 1.396 0.929 0.137", "H -0.414 -0.487 -3.017", "H -0.221 -1.862 -2.315", "H 0.931 1.968 1.669", "H 2.395 1.656 2.225", "H -1.096 2.249 0.131", "H -1.032 2.122 -1.437", "H -1.024 1.495 2.273", "H 1.858 -0.340 -0.813"], "intermediate 1": ["N -0.834 -0.192 -0.978", "Si -0.342 1.228 -0.048", "N 1.231 1.934 -0.431", "N -1.179 1.658 1.408", "N 0.717 -0.129 1.114", "O -1.267 2.295 -1.080", "F 1.653 -2.020 -0.744", "O 2.556 0.039 -2.109", "O -2.352 -1.881 0.549", "O -0.081 -3.617 0.394", "H 0.085 -0.697 1.684", "H -1.286 0.028 -1.864", "H 1.944 1.958 0.297", "H 1.200 2.848 -0.881", "H -1.034 1.236 2.319", "H -2.006 2.246 1.387", "H 1.241 -0.797 0.519", "H 1.377 0.308 1.761", "H 2.254 -0.785 -1.644", "H -1.288 3.212 -0.773", "H -0.100 -0.882 -1.151", "H 2.103 0.756 -1.595", "H -1.854 -1.199 -0.008", "H -2.443 -1.467 1.421", "H 0.582 -3.020 -0.049", "H -0.880 -3.059 0.502"], "saddle 2": ["N 0.369 1.311 -0.677", "Si -1.318 0.892 -0.563", "N -2.326 1.962 0.331", "N -1.577 -0.830 -0.440", "N -0.459 0.318 1.970", "O 2.029 -0.574 -1.933", "F 1.692 -1.695 1.831", "O -1.865 1.251 -2.115", "O 0.701 -2.513 -0.427", "O 3.481 -0.290 0.588", "H 0.521 2.203 -1.151", "H 0.897 1.324 0.193", "H -2.403 1.860 1.338", "H -3.230 2.197 -0.076", "H -2.253 -1.181 -1.121", "H -1.853 -1.169 0.480", "H -0.103 1.143 2.457", "H -1.198 -0.063 2.565", "H 1.419 0.133 -1.584", "H 1.650 -1.384 -1.518", "H 0.302 -0.378 1.961", "H -1.402 0.814 -2.844", "H -0.106 -1.938 -0.499", "H 1.091 -2.249 0.455", "H 3.134 -0.322 -0.326", "H 2.808 -0.822 1.104"], "the products' complex": ["N 0.207 2.557 -0.730", "Si 0.643 1.321 0.403", "N 1.811 1.897 1.517", "N -0.659 0.784 1.408", "N -1.702 -1.047 -1.638", "O 0.445 -1.601 2.640", "F 1.895 -2.090 0.475", "O 1.080 0.077 -0.578", "O -2.330 1.681 -1.841", "O 0.536 -3.888 -0.818", "H 0.794 2.643 -1.561", "H 0.037 3.489 -0.352", "H 2.597 2.452 1.185", "H 2.089 1.322 2.310", "H -1.479 0.398 0.941", "H -0.968 1.421 2.142", "H -0.723 -0.931 -1.356", "H -2.166 -1.590 -0.907", "H 0.010 -0.778 2.313", "H 1.020 -1.859 1.876", "H -1.712 -1.618 -2.485", "H 1.425 -0.772 -0.158", "H -1.487 2.040 -1.473", "H -2.193 0.695 -1.801", "H 1.052 -3.192 -0.322", "H -0.220 -3.411 -1.190"], "saddle 3": ["N 0.217 0.928 1.809", "Si 0.369 -0.626 1.081", "N -0.156 -1.686 2.337", "N -0.943 -0.730 -0.208", "N 1.824 -1.326 0.555", "O -2.229 2.183 0.913", "F -0.493 -2.574 -1.960", "O 1.226 -0.789 -2.913", "O -0.803 2.605 -1.437", "O 1.063 0.955 -0.905", "H 0.391 0.961 2.814", "H -1.489 1.717 1.368", "H -0.136 -2.693 2.187", "H -0.967 -1.435 2.899", "H -1.865 -0.880 0.214", "H -0.998 0.132 -0.758", "H 2.121 -2.227 0.922", "H 2.230 -1.105 -0.347", "H 1.905 1.389 -0.710", "H -1.840 2.366 0.025", "H 1.201 -0.113 -2.168", "H 0.606 -1.499 -2.609", "H -1.156 2.329 -2.295", "H -0.007 1.962 -1.245", "H -0.772 -1.535 -0.911", "H 0.701 1.692 1.343"], "intermediate 2": ["N -0.658 -0.490 -1.044", "Si -0.303 1.203 -0.710", "N 1.115 1.972 -1.354", "N 0.941 0.456 0.783", "N -1.203 1.971 0.604", "O 1.653 -1.955 -1.664", "F -0.440 -1.802 1.771", "O 1.526 -3.182 0.886", "O -2.483 -0.144 2.022", "O -1.365 1.742 -1.992", "H 0.837 -1.391 -1.558", "H -1.439 -0.641 -1.680", "H 2.059 1.827 -1.012", "H 1.114 2.346 -2.298", "H 1.276 1.167 1.438", "H 0.464 -0.284 1.327", "H -0.678 2.343 1.394", "H -2.113 0.624 1.513", "H -1.329 2.695 -2.153", "H 1.684 -2.448 -0.815", "H 1.253 -4.111 0.865", "H 0.734 -2.680 1.251", "H -1.757 -0.816 1.966", "H -1.881 2.672 0.311", "H 1.773 0.017 0.379", "H -0.782 -1.092 -0.227"]}, "run_times": ["search by a learned potential (OrbMol-v2) plus a model of solvation (26 atoms): 690 s on 32 vCPUs (AMD EPYC).", "convergence of saddles, with the descents to their ends, by B3LYP-D4 in C-PCM water, in PySCF, 7 runs (26 atoms): 117 to 609 s each on 8 vCPUs (AMD EPYC, Intel Xeon).", "relaxation of the lowest candidates by B3LYP-D4 in C-PCM water, in PySCF, 5 runs (26 atoms): 34 to 325 s each on 8 vCPUs (AMD EPYC, Intel Xeon).", "vibrations by B3LYP-D4 in C-PCM water, in PySCF, 7 runs (26 atoms): 491 to 741 s each on 16 vCPUs (AMD EPYC, Intel Xeon).", "def2-TZVPD single points in PySCF, in four functionals in SMD water, and in ωB97M-V also in C-PCM and a vacuum, 15 runs (3 to 26 atoms): 14 to 790 s each on 4 vCPUs (AMD EPYC).", "search by a learned potential (OrbMol-v2) plus a model of solvation, 3 runs (12 to 13 atoms): 99 to 417 s each on 16 vCPUs (AMD EPYC).", "relaxation of the lowest candidates by B3LYP-D4 in C-PCM water, in PySCF, 5 runs (3 to 13 atoms): 17 to 146 s each on 4 vCPUs (AMD EPYC, Intel Xeon).", "vibrations by B3LYP-D4 in C-PCM water, in PySCF, 5 runs (3 to 13 atoms): 7 to 191 s each on 4 vCPUs (AMD EPYC).", "search by a learned potential (OrbMol-v2) plus a model of solvation, 2 runs (3 to 4 atoms): 10 to 14 s each on 4 vCPUs (AMD EPYC)."]}